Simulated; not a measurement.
{"formula": "La3Ni2O6", "space_group": "I4/mmm", "property": "surface energy and work function", "of": {"face": "(0 0 1)", "terminations": ["NiO2, with La at 1.62 Å beneath it as cut", "La, with 2 O at 1.29 Å beneath it as cut"]}, "method": {"name": "r²SCAN on a slab", "program": "dft", "known_error": "In our r²SCAN tests on four faces of Fe and Ni, work functions were 0.25 to 1.0 eV too low, and Fe's mean surface energy matched measurement; other magnets' are untested."}, "notes": ["The surface stress is rough: in our test on one face of a metal, it went from 0.8 to 1.9 N/m with the mesh and the thickness.", "The moments are sizes, for each element's outermost atoms, however deep those lie. Each is within a sphere whose radius is about 0.4 of its atom's shortest bond, so a change in that bond at the face changes the value by that alone.", "The cut breaks 25.7 La–O (2.78 Å) bonds per nm², for the two new faces together.", "The slab's two sides differ, so its energy and stress are their means, and any pair of numbers is in the order of the terminations.", "The slab's atoms weren't shaken in DFT, so any distortion that orders the orbitals at the face may have been missed. In our tests with a U on six faces whose ions have a choice of orbitals, shaking lowered two surface energies, by 12 and 23%.", "The slab is bare and stoichiometric. A learned potential (PET-OMat) chose its cut and starting positions, from which r²SCAN relaxed it, with its middle held. A reconstruction may have been missed, and no other thickness was tried.", "The remaining notes are on the crystal's structure and ground state.", "Without a U, r²SCAN can turn an insulating oxide or halide with moments into a metal.", "r²SCAN can give a metal moments that are too large, or that the real one lacks, and can choose the wrong order."], "caution": "Some of these results are doubtful; see the notes after them.", "values": {"mean_surface_energy_J_per_m2": 1.81, "work_function_eV": [5.87, 3.23], "mean_tensile_surface_stress_averaged_over_directions_N_per_m": -0.6, "outer_atoms_move_out_from_slab_middle_A": [{"O": -0.16, "Ni": 0.03}, {"La": -0.18}], "moment_within_spheres_of_topmost_atoms_μB": [{"Ni": 1.09}, {"Ni": 0.8}], "their_moment_within_spheres_in_the_crystal_μB": [{"Ni": 0.57}, {"Ni": 0.57}]}, "structure": {"cell": {"a": 3.942, "c": 19.515}, "sites": [["La", "2a", 0, 0, 0], ["La", "4e", 0, 0, 0.1838], ["Ni", "4e", 0, 0, 0.4177], ["O", "4d", 0, 0.5, 0.25], ["O", "8g", 0, 0.5, 0.0836]], "relaxed_in": "r²SCAN", "starting_structure": "a measured one from the Crystallography Open Database", "slab": {"atoms": 22, "thickness_A": 19.5, "surface_cell": {"a": 3.94, "b": 3.94, "gamma": 90.0}}}, "ground_state": {"method": "r²SCAN", "program": "dft", "energy_above_hull_meV_per_atom": 53, "magnetic_order": "antiferromagnetic", "kind_of_order_is_decided_in_this_method": false}, "notes_on_the_results": {"notes": ["The slab was started in the crystal's magnetic order, and no other was tried, but the spins of some Ni atoms near a face turned over.", "In r²SCAN+U (U = 2.4 eV on Ni) the crystal is a metal. Here it's relaxed and cut without the U, which our slabs keep only for closed shells, or for magnets with a clear gap. The slab's d or f electrons may still have settled in other orbitals than the crystal's, which isn't checked directly.", "The remaining notes are on the crystal's structure and ground state.", "Started from a learned potential's guess instead, DFT relaxes the crystal into another form, with space group I4/mmm and 13.98 Å³ per atom, which is 6 meV per atom lower, and which the energy above the hull doesn't count.", "The magnetic order is undecided, since the lowest states are too close to rank with confidence."]}, "run_times": {"this_property": ["The learned potential PET-OMat, first guess at the structure, which DFT may not use (22 atoms): 8 s on 4 vCPUs (Intel Xeon).", "The learned potential PET-OMat, screening and relaxations of candidate slabs, 4 runs: from 74 s (at most 96 atoms, 1 face) to 3.5 min (at most 146 atoms, 5 faces) on 16 vCPUs, summing to 9.4 min.", "r²SCAN relaxation in a fixed cell, with its SCF unconverged, 2 runs (88 atoms, 20 k-points, spin-polarised, cell with vacuum): 29 min (1 step) and 41 min on 32 vCPUs (AMD EPYC).", "r²SCAN relaxation in a fixed cell, with its SCF unconverged (22 atoms, 100 k-points, spin-polarised, cell with vacuum, 1 step): 7.4 min on 16 vCPUs (AMD EPYC).", "r²SCAN relaxation in a fixed cell, out of memory (88 atoms, 20 k-points, spin-polarised, cell with vacuum): 7 s on 32 vCPUs (AMD EPYC).", "r²SCAN relaxation in a fixed cell, 2 runs (spin-polarised, cell with vacuum, 7 steps): 20 min (66 atoms, 20 k-points) and 27 min (22 atoms, 100 k-points) on 16 vCPUs (AMD EPYC).", "r²SCAN single point, 4 runs (spin-polarised): from 89 s (22 atoms, 784 k-points) to 11 min (66 atoms, 42 k-points, cell with vacuum) on 16 vCPUs, summing to 19 min.", "Together these used 59 vCPU-hours.", "These runs were for 3 cuts of its faces together."]}}